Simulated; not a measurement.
{"formula": "Tl3AcPu2Se6", "space_group": "C2/m", "property": "altermagnetism and spin splitting", "method": {"name": "r²SCAN+rVV10", "program": "dft", "known_error": "Its classing of a given order agreed with a second analysis for all 137 antiferromagnets in our tests, so it is as sure as the calculated order and structure."}, "notes": ["These values belong to the calculated collinear order, which may well not be the real one, and another order would have others.", "The values leave out spin–orbit coupling.", "The remaining notes are on the crystal's structure and ground state.", "A partly filled 5f shell has several states in r²SCAN, and a calculation can end in one that is up to 0.1 eV per atom above the lowest, with another gap and another ranking of the magnetic orders.", "The moments on plutonium are the spins alone, without the orbital moment, which opposes the spin and is usually as large or larger. The real moments on plutonium, and their order, may be quite different, or they may vanish. With five 5f electrons plutonium's real moment is about 1 μB at most, and with six it is zero, so a larger spin here doesn't mean a larger real moment.", "r²SCAN puts the filled 5f levels of plutonium too high and the empty ones too low, so the real gap may be much wider than r²SCAN's.", "With spin–orbit coupling a gap in r²SCAN+rVV10 is usually too narrow, so it needn't be nearer the real one than the gap without.", "r²SCAN+rVV10 can choose the wrong magnetic order, or give one to a crystal that really has none."], "caution": "The crystal's structure or ground state is in some doubt; see the notes after the results.", "structure": {"cell": {"a": 7.578, "b": 13.013, "c": 7.992, "beta": 108.27}, "sites": [["Tl", "2a", 0, 0, 0], ["Tl", "4g", 0, 0.3361, 0], ["Ac", "2d", 0, 0.5, 0.5], ["Pu", "4h", 0, 0.167, 0.5], ["Se", "4i", 0.2214, 0, 0.7096], ["Se", "8j", 0.2455, 0.3255, 0.7145]], "relaxed_in": "r²SCAN+rVV10", "starting_structure": "a calculated one from the Alexandria database"}, "values": {"is_altermagnet": false, "largest_spin_moment_within_a_sphere_μB": 4.83}, "ground_state": {"method": "r²SCAN+rVV10", "program": "dft", "energy_above_hull_meV_per_atom": 15, "magnetic_order": "antiferromagnetic"}, "notes_on_the_results": {"notes": ["In the calculated order, spins are parallel out to 4.35 Å, and opposed in all of the Pu–Pu pairs at 4.36 Å. The real crystal's pattern can be another.", "It isn't an altermagnet, since a translation takes one spin's atoms to the other's, which makes the two spins' bands the same at every k-point. None of the orders that were searched is one.", "The remaining notes are on the crystal's structure and ground state.", "The ground state's band edges weren't searched for again with spin–orbit coupling, so its gap with that may be too wide."]}}